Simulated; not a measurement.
{"formula": "Na2BeSiO4", "space_group": "P2_1/c", "property": "point defect", "of": {"defect": "Al on Si's site"}, "method": {"name": "HSE06 supercell at one k-point, with the atoms held where r²SCAN left them after a search in PBEsol, and corrected for its size", "program": "VASP 6.6.1, with our DFT code for the band gap and the permittivities, and pydefect 0.10.1 for the correction"}, "notes": ["Charges from +1 to −1 were calculated, in a supercell of 128 atoms whose images lie 12.1 Å apart. There, at one mean-value k-point, away from Γ, VASP relaxed eleven defect structures with PBEsol, and then, with r²SCAN, the best at each charge that the defect held. A relaxation stops, often at its first step in the second functional, once it is predicted to gain under 4 meV more in the first or 8 meV in the second, and that gain is counted. One that runs out of steps may have up to 50 meV left. The size correction (after Kumagai and Oba) uses a static permittivity of 4.8 to 7.7 by axis.", "This Al has no valence electron left to give once the defect's charge is −1, so at +1 the further holes are on the host's atoms. Only the nearest neighbours are listed, so longer bonds may be left out.", "The remaining notes are on the crystal's structure and ground state.", "The gap in r²SCAN is typically 20 to 30% too narrow, by our tests."], "caution": "Some of these results are doubtful; see the notes after them.", "values": {"host_band_gap_eV": 6.53, "stable_charges": null, "transition_levels": [{"charges": "+1/0", "above_valence_band_eV": null, "below_conduction_band_eV": null}, {"charges": "0/-1", "above_valence_band_eV": 1.38, "below_conduction_band_eV": 5.15}]}, "structure": {"cell": {"a": 7.023, "b": 4.938, "c": 9.896, "beta": 90.03}, "sites": [["Na", "4e", 0.0015, 0.2097, 0.1102], ["Na", "4e", 0.2642, 0.6837, 0.1397], ["Be", "4e", 0.499, 0.6582, 0.412], ["Si", "4e", 0.278, 0.156, 0.3419], ["O", "4e", 0.0605, 0.2354, 0.3756], ["O", "4e", 0.3143, 0.6635, 0.8787], ["O", "4e", 0.3174, 0.207, 0.1807], ["O", "4e", 0.4385, 0.168, 0.9254]], "relaxed_in": "r²SCAN", "starting_structure": "a calculated one from the Materials Project"}, "ground_state": {"method": "r²SCAN", "program": "our DFT code", "energy_above_hull_meV_per_atom": 0, "magnetic_order": "none"}, "notes_on_the_results": {"notes": ["VASP then ran HSE06 on three of the defect's structures and on the perfect cell, with the atoms held. Those are the states that were stable in r²SCAN or might become so, and the hybrid hasn't tested any other charge. The valence-band top is the perfect cell's highest level, moved by r²SCAN's step from its k-point to the true top, and the gap of 6.5 eV is HSE06's by our DFT code.", "The study in r²SCAN has these doubts. At a charge of +1, but for the move of the valence-band top to HSE06's, holes are bound hardly more deeply than in the perfect crystal, if at all, and may lie on the host. So that charge isn't counted. Whether a charge more positive than 0 is stable isn't known, since that turns on an energy that this method can't give. The hybrid ran only on its structures, so a level beside a charge of +1 isn't settled here either.", "As the Fermi level rises through the gap, the defect's charge seems to go from +1 to 0, then −1. (+1/0) isn't settled, and came out 0.37 eV above the valence-band top and 6.16 eV below the conduction-band bottom. (0/−1) lies 1.38 eV above the valence-band top and 5.15 eV below the conduction-band bottom.", "Counting from the valence-band top, the study from r²SCAN's energies, in the same gap, has (+1/0) at 0.04 eV; (0/−1) at 1.57 eV. Not all of that study's levels are settled.", "At a charge of −1, it has 4 O at 1.74 to 1.76 Å, where Si had 4 O at 1.61 to 1.65 Å. At a charge of 0, with one unpaired electron and 68% of the atoms' spin on one O, it has 4 O at 1.72 to 1.77 Å, where Si had 4 O at 1.61 to 1.65 Å. At a charge of +1, it has 4 O at 1.68 to 1.80 Å, where Si had 4 O at 1.61 to 1.65 Å, and one O atom has moved 1.0 Å off its site, and two O have formed a bond of 1.57 Å.", "At a charge of 0, HSE06 leaves a force of 1.4 eV/Å, net of any in the perfect cell, on an atom, so that state might gain up to some tenths of an eV by relaxing.", "HSE06 often makes so wide a gap too narrow, by a few tenths of an eV or, in the widest, by over 2 eV, so levels may lie further from one edge or both than is given, and one just inside the true gap may be missed."], "on_the_method": {"known_error": "Only two deep acceptors' levels were checked, which were 0.06 and 0.13 eV deeper than measured."}}, "run_times": {"this_property": ["Our DFT code, r²SCAN single point (32 atoms, 32 k-points): 15 s on 4 vCPUs (Intel Xeon 6975P-C).", "Our DFT code, HSE06 single point with band energies (32 atoms, 18 k-points, bands at 1 k-point): 2.2 min on 16 vCPUs (Intel Xeon).", "Our DFT code, r²SCAN single point with band energies (32 atoms, 72 k-points, bands at 4 k-points): 41 s on 4 vCPUs (Intel Xeon Platinum 8488C).", "Our DFT code, r²SCAN DFPT Γ-point phonons, permittivity and Born charges with their ground state (32 atoms, 32 k-points, further k-points of its own for the field's response): 40 s on 16 vCPUs (AMD EPYC).", "pydefect, finite-size charge corrections, 12 runs: 2 to 3 s each on 4 vCPUs, summing to 25 s.", "Its runs, timed or not, include those on the perfect crystal, and the semilocal search for the defect's structures."]}}